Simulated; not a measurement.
{"material": "amorphous Be₀.₈Ca₀.₂O₁ on 4H-SiC", "family": "amorphous insulators on GaN and silicon carbide", "design": {"channel": "4H-SiC", "host": "Be", "guest": "Ca", "share": 0.2, "nitrogen": 0}, "what": "one periodic stack of amorphous Be₀.₈Ca₀.₂O₁ and 4H-SiC(0001), with two interfaces", "formula": "Be52Ca13C120H24O77Si120", "method": "Quenched from the melt with the learned potential PET-MAD, and partly relaxed in r²SCAN with the channel's inner planes held. The barriers use this stack's line-up, HSE06 edges for the channel, and dielectric-dependent PBE0 edges for the vibrating glass. The channel is two mirrored halves, whose backs are capped with hydrogen and face each other across a gap.", "check_against_measurements": {"summary": "Barriers for holes were compared with 18 photoemission values from three groups, mostly of simple oxides on GaN. A change of insulator within one group's values was 0.63 eV off, against 1.03 eV for predicting no change, but among the metal oxides alone it was hardly better than predicting no change. Barriers for electrons failed the same check (1.6 eV off, no better than no change), and oxynitrides, the interface's own dipole and the other properties are unchecked.", "properties": {"barrier for holes": {"bar": "missed, with an error in a change of 0.63 eV, where 0.5 was allowed and predicting no change gives 1.03", "least_change_taken_as_resolved": "0.65 eV"}}, "failed": {"barrier for electrons": "an error in a change of 1.63 eV, against a bar of 0.50 and 1.60 for predicting no change"}}, "known_limit": "Against 12 measured cases on GaN and SiC, ten of this method's conduction edges were within about 0.8 eV, as often high as low. MgO's was about 3 eV too low, and that of an oxide of Al and Ti 1.5 eV too high. So a change in the barrier for electrons between insulators was no better than predicting none.", "caveats": ["By our own rule, a cell is partly crystallised if its cations' strongest Bragg peak is over half a perfect crystal's. Glassy ones have 0.15 to 0.4 of it, and some lie between.", "The hybrid's gaps of these glasses can miss those of real films by about 2 eV either way. Silica's is 9.9 eV against a measured 8.9 (Afanas'ev and Stesmans, 2000), and MgO's barriers on GaN are 2.3 eV for holes and 0.1 for electrons, against a measured 1.2 and 2.8 (Supardan and colleagues, 2019)."], "quench_ps": 14.1, "partly_crystallised": false, "strongest_bragg_peak_of_the_cations": 0.153, "barriers_ev": {"electrons": 0.994, "holes": 2.998}, "r2scan_gap_at_one_k_point_ev": 2.135, "largest_force_left_ev_angstrom": 0.16, "structure_from_learned_potential": {"lattice_angstrom": [[9.228, 5.328, 0.0], [-9.228, 5.328, 0.0], [0.0, 0.0, 45.839]], "sites_fractional": [["Si", 0.9998, 0.4959, 0.5975], ["Si", 0.1674, 0.8358, 0.5965], ["Si", 0.0004, 0.0007, 0.596], ["Si", 0.1683, 0.3342, 0.5965], ["Si", 0.3277, 0.6642, 0.5975], ["Si", 0.3367, 0.1763, 0.5998], ["Si", 0.5041, 0.5073, 0.5984], ["Si", 0.6641, 0.836, 0.5975], ["Si", 0.5004, 0.002, 0.5962], ["Si", 0.6722, 0.3332, 0.6001], ["Si", 0.8415, 0.6729, 0.5988], ["Si", 0.8311, 0.165, 0.5976], ["C", 0.1638, 0.6664, 0.5837], ["C", 0.3341, 0.0062, 0.5849], ["C", 0.1692, 0.1688, 0.584], ["C", 0.3356, 0.5018, 0.5836], ["C", 0.4958, 0.8314, 0.5836], ["C", 0.5056, 0.3386, 0.586], ["C", 0.6714, 0.6712, 0.5854], ["C", 0.8321, 0.0003, 0.584], ["C", 0.6679, 0.1687, 0.5833], ["C", 0.8349, 0.5019, 0.5855], ["C", 0.0015, 0.8349, 0.5827], ["C", 0.9995, 0.3305, 0.5834], ["Si", 0.1659, 0.6663, 0.5427], ["Si", 0.3334, 0.0018, 0.5432], ["Si", 0.1676, 0.1671, 0.5428], ["Si", 0.3339, 0.5004, 0.5427], ["Si", 0.499, 0.8326, 0.5427], ["Si", 0.5012, 0.334, 0.5438], ["Si", 0.6676, 0.6674, 0.5434], ["Si", 0.8328, 0.0002, 0.5428], ["Si", 0.6671, 0.1676, 0.5428], ["Si", 0.8333, 0.5002, 0.5435], ["Si", 0.9998, 0.833, 0.5423], ["Si", 0.9995, 0.3325, 0.5426], ["C", 0.1667, 0.5, 0.5293], ["C", 0.3333, 0.8333, 0.5293], ["C", 0.1667, 1.0, 0.5293], ["C", 0.3333, 0.3333, 0.5293], ["C", 0.5, 0.6667, 0.5293], ["C", 0.5, 0.1667, 0.5293], ["C", 0.6667, 0.5, 0.5293], ["C", 0.8333, 0.8333, 0.5293], ["C", 0.6667, 1.0, 0.5293], ["C", 0.8333, 0.3333, 0.5293], ["C", 0.0, 0.6667, 0.5293], ["C", 0.0, 0.1667, 0.5293], ["Si", 0.1667, 0.5, 0.488], ["Si", 0.3333, 0.8333, 0.488], ["Si", 0.1667, 1.0, 0.488], ["Si", 0.3333, 0.3333, 0.488], ["Si", 0.5, 0.6667, 0.488], ["Si", 0.5, 0.1667, 0.488], ["Si", 0.6667, 0.5, 0.488], ["Si", 0.8333, 0.8333, 0.488], ["Si", 0.6667, 1.0, 0.488], ["Si", 0.8333, 0.3333, 0.488], ["Si", 0.0, 0.6667, 0.488], ["Si", 0.0, 0.1667, 0.488], ["C", 0.1667, 0.6667, 0.4742], ["C", 0.3333, 0.0, 0.4742], ["C", 0.1667, 0.1667, 0.4742], ["C", 0.3333, 0.5, 0.4742], ["C", 0.5, 0.8333, 0.4742], ["C", 0.5, 0.3333, 0.4742], ["C", 0.6667, 0.6667, 0.4742], ["C", 0.8333, 0.0, 0.4742], ["C", 0.6667, 0.1667, 0.4742], ["C", 0.8333, 0.5, 0.4742], ["C", 0.0, 0.8333, 0.4742], ["C", 0.0, 0.3333, 0.4742], ["Si", 0.1667, 0.6667, 0.433], ["Si", 0.3333, 0.0, 0.433], ["Si", 0.1667, 0.1667, 0.433], ["Si", 0.3333, 0.5, 0.433], ["Si", 0.5, 0.8333, 0.433], ["Si", 0.5, 0.3333, 0.433], ["Si", 0.6667, 0.6667, 0.433], ["Si", 0.8333, 0.0, 0.433], ["Si", 0.6667, 0.1667, 0.433], ["Si", 0.8333, 0.5, 0.433], ["Si", 0.0, 0.8333, 0.433], ["Si", 0.0, 0.3333, 0.433], ["C", 1.0, 0.5, 0.4194], ["C", 0.1667, 0.8333, 0.4194], ["C", 0.0, 0.0, 0.4194], ["C", 0.1667, 0.3333, 0.4194], ["C", 0.3333, 0.6667, 0.4194], ["C", 0.3333, 0.1667, 0.4194], ["C", 0.5, 0.5, 0.4194], ["C", 0.6667, 0.8333, 0.4194], ["C", 0.5, 1.0, 0.4194], ["C", 0.6667, 0.3333, 0.4194], ["C", 0.8333, 0.6667, 0.4194], ["C", 0.8333, 0.1667, 0.4194], ["Si", 1.0, 0.5, 0.3781], ["Si", 0.1667, 0.8333, 0.3781], ["Si", 0.0, 0.0, 0.3781], ["Si", 0.1667, 0.3333, 0.3781], ["Si", 0.3333, 0.6667, 0.3781], ["Si", 0.3333, 0.1667, 0.3781], ["Si", 0.5, 0.5, 0.3781], ["Si", 0.6667, 0.8333, 0.3781], ["Si", 0.5, 1.0, 0.3781], ["Si", 0.6667, 0.3333, 0.3781], ["Si", 0.8333, 0.6667, 0.3781], ["Si", 0.8333, 0.1667, 0.3781], ["C", 0.1667, 0.6667, 0.3644], ["C", 0.3333, 0.0, 0.3644], ["C", 0.1667, 0.1667, 0.3644], ["C", 0.3333, 0.5, 0.3644], ["C", 0.5, 0.8333, 0.3644], ["C", 0.5, 0.3333, 0.3644], ["C", 0.6667, 0.6667, 0.3644], ["C", 0.8333, 0.0, 0.3644], ["C", 0.6667, 0.1667, 0.3644], ["C", 0.8333, 0.5, 0.3644], ["C", 0.0, 0.8333, 0.3644], ["C", 0.0, 0.3333, 0.3644], ["H", 0.1667, 0.6667, 0.341], ["H", 0.3333, 0.0, 0.341], ["H", 0.1667, 0.1667, 0.341], ["H", 0.3333, 0.5, 0.341], ["H", 0.5, 0.8333, 0.341], ["H", 0.5, 0.3333, 0.341], ["H", 0.6667, 0.6667, 0.341], ["H", 0.8333, 0.0, 0.341], ["H", 0.6667, 0.1667, 0.341], ["H", 0.8333, 0.5, 0.341], ["H", 0.0, 0.8333, 0.341], ["H", 0.0, 0.3333, 0.341], ["Si", 0.9991, 0.4963, 0.9974], ["Si", 0.1704, 0.8375, 0.9965], ["Si", 0.0046, 0.0066, 0.0009], ["Si", 0.1621, 0.3333, 0.0004], ["Si", 0.337, 0.6673, 0.9987], ["Si", 0.3319, 0.1698, 0.0001], ["Si", 0.5007, 0.5, 1.0], ["Si", 0.6675, 0.8297, 0.0004], ["Si", 0.497, 0.0036, 0.0003], ["Si", 0.6651, 0.3349, 0.9986], ["Si", 0.8296, 0.6604, 0.9999], ["Si", 0.8305, 0.1654, 0.0003], ["C", 0.1673, 0.6672, 0.0109], ["C", 0.3305, 0.0018, 0.0136], ["C", 0.1681, 0.1708, 0.015], ["C", 0.3326, 0.4994, 0.013], ["C", 0.5013, 0.8353, 0.0132], ["C", 0.4995, 0.3339, 0.0135], ["C", 0.6661, 0.6649, 0.0147], ["C", 0.8325, 0.9988, 0.0135], ["C", 0.6654, 0.1682, 0.0133], ["C", 0.8348, 0.4979, 0.0132], ["C", 0.9999, 0.8329, 0.0117], ["C", 0.9976, 0.3328, 0.0141], ["Si", 0.1666, 0.6668, 0.0536], ["Si", 0.3324, 0.0001, 0.0546], ["Si", 0.1672, 0.1676, 0.0554], ["Si", 0.3332, 0.4998, 0.0546], ["Si", 0.5, 0.8335, 0.0546], ["Si", 0.5, 0.3334, 0.0547], ["Si", 0.6666, 0.6663, 0.0552], ["Si", 0.833, 0.9996, 0.0549], ["Si", 0.6665, 0.1674, 0.0546], ["Si", 0.8339, 0.4993, 0.0544], ["Si", 0.0004, 0.833, 0.054], ["Si", 0.9995, 0.3336, 0.0549], ["C", 0.1667, 0.5, 0.0685], ["C", 0.3333, 0.8333, 0.0685], ["C", 0.1667, 1.0, 0.0685], ["C", 0.3333, 0.3333, 0.0685], ["C", 0.5, 0.6667, 0.0685], ["C", 0.5, 0.1667, 0.0685], ["C", 0.6667, 0.5, 0.0685], ["C", 0.8333, 0.8333, 0.0685], ["C", 0.6667, 1.0, 0.0685], ["C", 0.8333, 0.3333, 0.0685], ["C", 0.0, 0.6667, 0.0685], ["C", 0.0, 0.1667, 0.0685], ["Si", 0.1667, 0.5, 0.1099], ["Si", 0.3333, 0.8333, 0.1099], ["Si", 0.1667, 1.0, 0.1099], ["Si", 0.3333, 0.3333, 0.1099], ["Si", 0.5, 0.6667, 0.1099], ["Si", 0.5, 0.1667, 0.1099], ["Si", 0.6667, 0.5, 0.1099], ["Si", 0.8333, 0.8333, 0.1099], ["Si", 0.6667, 1.0, 0.1099], ["Si", 0.8333, 0.3333, 0.1099], ["Si", 0.0, 0.6667, 0.1099], ["Si", 0.0, 0.1667, 0.1099], ["C", 0.1667, 0.6667, 0.1236], ["C", 0.3333, 0.0, 0.1236], ["C", 0.1667, 0.1667, 0.1236], ["C", 0.3333, 0.5, 0.1236], ["C", 0.5, 0.8333, 0.1236], ["C", 0.5, 0.3333, 0.1236], ["C", 0.6667, 0.6667, 0.1236], ["C", 0.8333, 0.0, 0.1236], ["C", 0.6667, 0.1667, 0.1236], ["C", 0.8333, 0.5, 0.1236], ["C", 0.0, 0.8333, 0.1236], ["C", 0.0, 0.3333, 0.1236], ["Si", 0.1667, 0.6667, 0.1648], ["Si", 0.3333, 0.0, 0.1648], ["Si", 0.1667, 0.1667, 0.1648], ["Si", 0.3333, 0.5, 0.1648], ["Si", 0.5, 0.8333, 0.1648], ["Si", 0.5, 0.3333, 0.1648], ["Si", 0.6667, 0.6667, 0.1648], ["Si", 0.8333, 0.0, 0.1648], ["Si", 0.6667, 0.1667, 0.1648], ["Si", 0.8333, 0.5, 0.1648], ["Si", 0.0, 0.8333, 0.1648], ["Si", 0.0, 0.3333, 0.1648], ["C", 1.0, 0.5, 0.1784], ["C", 0.1667, 0.8333, 0.1784], ["C", 0.0, 0.0, 0.1784], ["C", 0.1667, 0.3333, 0.1784], ["C", 0.3333, 0.6667, 0.1784], ["C", 0.3333, 0.1667, 0.1784], ["C", 0.5, 0.5, 0.1784], ["C", 0.6667, 0.8333, 0.1784], ["C", 0.5, 1.0, 0.1784], ["C", 0.6667, 0.3333, 0.1784], ["C", 0.8333, 0.6667, 0.1784], ["C", 0.8333, 0.1667, 0.1784], ["Si", 1.0, 0.5, 0.2197], ["Si", 0.1667, 0.8333, 0.2197], ["Si", 0.0, 0.0, 0.2197], ["Si", 0.1667, 0.3333, 0.2197], ["Si", 0.3333, 0.6667, 0.2197], ["Si", 0.3333, 0.1667, 0.2197], ["Si", 0.5, 0.5, 0.2197], ["Si", 0.6667, 0.8333, 0.2197], ["Si", 0.5, 1.0, 0.2197], ["Si", 0.6667, 0.3333, 0.2197], ["Si", 0.8333, 0.6667, 0.2197], ["Si", 0.8333, 0.1667, 0.2197], ["C", 0.1667, 0.6667, 0.2335], ["C", 0.3333, 0.0, 0.2335], ["C", 0.1667, 0.1667, 0.2335], ["C", 0.3333, 0.5, 0.2335], ["C", 0.5, 0.8333, 0.2335], ["C", 0.5, 0.3333, 0.2335], ["C", 0.6667, 0.6667, 0.2335], ["C", 0.8333, 0.0, 0.2335], ["C", 0.6667, 0.1667, 0.2335], ["C", 0.8333, 0.5, 0.2335], ["C", 0.0, 0.8333, 0.2335], ["C", 0.0, 0.3333, 0.2335], ["H", 0.1667, 0.6667, 0.2568], ["H", 0.3333, 0.0, 0.2568], ["H", 0.1667, 0.1667, 0.2568], ["H", 0.3333, 0.5, 0.2568], ["H", 0.5, 0.8333, 0.2568], ["H", 0.5, 0.3333, 0.2568], ["H", 0.6667, 0.6667, 0.2568], ["H", 0.8333, 0.0, 0.2568], ["H", 0.6667, 0.1667, 0.2568], ["H", 0.8333, 0.5, 0.2568], ["H", 0.0, 0.8333, 0.2568], ["H", 0.0, 0.3333, 0.2568], ["Be", 0.9769, 0.3067, 0.9522], ["O", 0.3629, 0.7592, 0.8163], ["O", 0.9512, 0.3151, 0.9181], ["O", 0.8561, 0.7641, 0.8943], ["O", 0.2896, 0.6356, 0.6323], ["Be", 0.1591, 0.181, 0.9542], ["O", 0.2587, 0.7758, 0.6806], ["O", 0.3675, 0.5362, 0.7257], ["O", 0.5857, 0.5334, 0.8035], ["O", 0.6115, 0.9934, 0.6788], ["Be", 0.5811, 0.5222, 0.7702], ["Be", 0.947, 0.6991, 0.8276], ["Be", 0.9125, 0.6265, 0.7183], ["O", 0.8156, 0.142, 0.76], ["O", 0.0488, 0.5791, 0.718], ["O", 0.1763, 0.3443, 0.6324], ["O", 0.7143, 0.7199, 0.6752], ["O", 0.3122, 0.1802, 0.9645], ["Be", 0.8696, 0.8745, 0.8009], ["O", 0.6654, 0.8542, 0.7179], ["Be", 0.526, 0.7356, 0.8884], ["O", 0.3477, 0.3721, 0.6823], ["O", 0.6735, 0.8716, 0.876], ["O", 0.2652, 0.8507, 0.7347], ["Ca", 0.8019, 0.1146, 0.7074], ["O", 0.476, 0.7453, 0.7649], ["O", 0.3492, 0.0401, 0.7777], ["Be", 0.3801, 0.371, 0.6495], ["O", 0.1805, 0.4967, 0.6785], ["O", 0.808, 0.64, 0.9647], ["Be", 0.3397, 0.611, 0.7517], ["Be", 0.0501, 0.016, 0.7591], ["O", 0.6292, 0.231, 0.7622], ["Ca", 0.1134, 0.1551, 0.6663], ["Be", 0.0822, 0.1383, 0.8981], ["O", 0.6561, 0.3514, 0.9635], ["Be", 0.4517, 0.8302, 0.7886], ["O", 0.9448, 0.8706, 0.7731], ["Ca", 0.7212, 0.3162, 0.9179], ["Ca", 0.8895, 0.8427, 0.941], ["O", 0.029, 0.2835, 0.8191], ["Be", 0.3344, 0.6911, 0.93], ["O", 0.4166, 0.6599, 0.8634], ["O", 0.6647, 0.4937, 0.916], ["O", 0.9964, 0.4667, 0.962], ["Be", 0.9878, 0.2334, 0.8503], ["Be", 0.3468, 0.9389, 0.9438], ["Ca", 0.2818, 0.4413, 0.9034], ["Be", 0.7652, 0.3922, 0.6917], ["O", 0.1947, 0.545, 0.7662], ["O", 0.918, 0.0334, 0.904], ["O", 0.8724, 0.699, 0.6345], ["Be", 0.8138, 0.604, 0.9041], ["O", 0.8281, 0.7539, 0.8243], ["Be", 0.1518, 0.4749, 0.6445], ["O", 0.5722, 0.9947, 0.7904], ["O", 0.8161, 0.5531, 0.6886], ["Be", 0.8423, 0.7344, 0.7509], ["O", 0.813, 0.1577, 0.6337], ["Ca", 0.2688, 0.2991, 0.7402], ["Be", 0.7307, 0.0335, 0.7858], ["O", 0.1557, 0.8418, 0.6318], ["Be", 0.2583, 0.9695, 0.7493], ["O", 0.8622, 0.5557, 0.8084], ["Be", 0.4377, 0.9783, 0.8974], ["Be", 0.0205, 0.8656, 0.6445], ["O", 0.6682, 0.6719, 0.7536], ["Be", 0.8034, 0.8451, 0.7012], ["Ca", 0.4973, 0.1335, 0.6685], ["Ca", 0.1464, 0.7544, 0.8923], ["O", 0.0255, 0.034, 0.9657], ["Ca", 0.2904, 0.934, 0.8234], ["O", 0.0977, 0.9111, 0.6767], ["Be", 0.5834, 0.3059, 0.7395], ["O", 0.4887, 0.0122, 0.9651], ["Be", 0.1837, 0.8406, 0.665], ["Be", 0.7849, 0.2683, 0.7651], ["Ca", 0.1108, 0.5287, 0.8106], ["O", 0.3724, 0.8978, 0.8655], ["O", 0.9323, 0.5585, 0.9063], ["Be", 0.3228, 0.5039, 0.6931], ["Be", 0.872, 0.5214, 0.7762], ["O", 0.5023, 0.5206, 0.6348], ["Be", 0.9811, 0.227, 0.7526], ["O", 0.8332, 0.1682, 0.9646], ["O", 0.4603, 0.693, 0.6769], ["Be", 0.0236, 0.4971, 0.9231], ["O", 0.2051, 0.1913, 0.9197], ["Be", 0.8028, 0.6497, 0.6655], ["O", 0.6468, 0.8433, 0.6331], ["Be", 0.038, 0.9362, 0.7078], ["Be", 0.5838, 0.7003, 0.6549], ["Be", 0.8454, 0.3229, 0.6471], ["Ca", 0.5834, 0.5273, 0.7084], ["O", 0.1889, 0.581, 0.9142], ["O", 0.6142, 0.2999, 0.7061], ["O", 0.905, 0.7846, 0.7183], ["Be", 0.0585, 0.4813, 0.7468], ["O", 0.4841, 0.6669, 0.9182], ["Be", 0.6584, 0.498, 0.9501], ["Be", 0.3141, 0.1451, 0.9312], ["O", 0.518, 0.5171, 0.9639], ["Be", 0.515, 0.6589, 0.9518], ["O", 0.0633, 0.1641, 0.7701], ["O", 0.9977, 0.4616, 0.6328], ["O", 0.1582, 0.0336, 0.7346], ["O", 0.5108, 0.0029, 0.6312], ["Be", 0.98, 0.1534, 0.8001], ["O", 0.8389, 0.1677, 0.8648], ["O", 0.612, 0.0778, 0.8967], ["O", 0.0916, 0.7453, 0.8391], ["O", 0.5055, 0.3871, 0.7496], ["O", 0.1913, 0.8545, 0.961], ["O", 0.0946, 0.2542, 0.8758], ["Be", 0.6447, 0.9934, 0.6455], ["O", 0.3462, 0.2104, 0.6359], ["O", 0.3852, 0.8479, 0.9211], ["O", 0.9223, 0.4128, 0.7697], ["Be", 0.8209, 0.8836, 0.8876], ["Ca", 0.6399, 0.9776, 0.9379], ["O", 0.6951, 0.3268, 0.6357], ["O", 0.0041, 0.9912, 0.6312], ["Be", 0.3799, 0.7728, 0.8508], ["Be", 0.5101, 0.0889, 0.7763], ["O", 0.3665, 0.6645, 0.9636], ["O", 0.9381, 0.012, 0.6979], ["O", 0.8417, 0.5838, 0.7501], ["Be", 0.7402, 0.593, 0.8114], ["Be", 0.3107, 0.6784, 0.6662], ["O", 0.6642, 0.8118, 0.9641], ["Be", 0.6004, 0.7625, 0.7454], ["Ca", 0.5837, 0.717, 0.8285], ["O", 0.0342, 0.33, 0.7265], ["Be", 0.5608, 0.844, 0.693], ["Be", 0.9331, 0.2049, 0.8943], ["O", 0.1382, 0.3146, 0.9641], ["O", 0.8701, 0.3365, 0.6822], ["Be", 0.195, 0.7363, 0.713], ["Be", 0.0341, 0.4389, 0.6987], ["O", 0.831, 0.9968, 0.8043], ["Be", 0.6985, 0.0389, 0.8759], ["O", 0.3569, 0.0506, 0.916]]}, "structure_after_r2scan": {"lattice_angstrom": [[9.228, 5.328, 0.0], [-9.228, 5.328, 0.0], [0.0, 0.0, 45.839]], "sites_fractional": [["Si", 0.0007, 0.4956, 0.5977], ["Si", 0.1688, 0.835, 0.5965], ["Si", 0.0012, 0.9997, 0.5963], ["Si", 0.1679, 0.3332, 0.5968], ["Si", 0.3284, 0.6636, 0.5975], ["Si", 0.3377, 0.1756, 0.5997], ["Si", 0.505, 0.5065, 0.5983], ["Si", 0.665, 0.835, 0.5976], ["Si", 0.5013, 0.0009, 0.5964], ["Si", 0.673, 0.3327, 0.6001], ["Si", 0.8425, 0.6721, 0.5987], ["Si", 0.8318, 0.1643, 0.5977], ["C", 0.1647, 0.6658, 0.5839], ["C", 0.3353, 0.0055, 0.5851], ["C", 0.1695, 0.1679, 0.5843], ["C", 0.3361, 0.5009, 0.5839], ["C", 0.4968, 0.8308, 0.5838], ["C", 0.5064, 0.338, 0.5861], ["C", 0.6722, 0.6705, 0.5855], ["C", 0.8332, 0.9996, 0.5842], ["C", 0.6683, 0.1679, 0.5835], ["C", 0.8356, 0.5012, 0.5856], ["C", 0.0027, 0.8345, 0.5829], ["C", 0.9999, 0.3303, 0.5835], ["Si", 0.1658, 0.6662, 0.5428], ["Si", 0.3336, 0.0017, 0.5432], ["Si", 0.1676, 0.1669, 0.5429], ["Si", 0.334, 0.5002, 0.5429], ["Si", 0.499, 0.8323, 0.5428], ["Si", 0.5014, 0.3339, 0.5437], ["Si", 0.6678, 0.6673, 0.5434], ["Si", 0.833, 0.0001, 0.5429], ["Si", 0.6672, 0.1674, 0.5428], ["Si", 0.8335, 0.5, 0.5435], ["Si", 0.0, 0.833, 0.5424], ["Si", 0.9995, 0.3323, 0.5427], ["C", 0.1667, 0.5, 0.5293], ["C", 0.3333, 0.8333, 0.5293], ["C", 0.1667, 1.0, 0.5293], ["C", 0.3333, 0.3333, 0.5293], ["C", 0.5, 0.6667, 0.5293], ["C", 0.5, 0.1667, 0.5293], ["C", 0.6667, 0.5, 0.5293], ["C", 0.8333, 0.8333, 0.5293], ["C", 0.6667, 1.0, 0.5293], ["C", 0.8333, 0.3333, 0.5293], ["C", 0.0, 0.6667, 0.5293], ["C", 0.0, 0.1667, 0.5293], ["Si", 0.1667, 0.5, 0.488], ["Si", 0.3333, 0.8333, 0.488], ["Si", 0.1667, 1.0, 0.488], ["Si", 0.3333, 0.3333, 0.488], ["Si", 0.5, 0.6667, 0.488], ["Si", 0.5, 0.1667, 0.488], ["Si", 0.6667, 0.5, 0.488], ["Si", 0.8333, 0.8333, 0.488], ["Si", 0.6667, 1.0, 0.488], ["Si", 0.8333, 0.3333, 0.488], ["Si", 0.0, 0.6667, 0.488], ["Si", 0.0, 0.1667, 0.488], ["C", 0.1667, 0.6667, 0.4742], ["C", 0.3333, 0.0, 0.4742], ["C", 0.1667, 0.1667, 0.4742], ["C", 0.3333, 0.5, 0.4742], ["C", 0.5, 0.8333, 0.4742], ["C", 0.5, 0.3333, 0.4742], ["C", 0.6667, 0.6667, 0.4742], ["C", 0.8333, 0.0, 0.4742], ["C", 0.6667, 0.1667, 0.4742], ["C", 0.8333, 0.5, 0.4742], ["C", 0.0, 0.8333, 0.4742], ["C", 0.0, 0.3333, 0.4742], ["Si", 0.1667, 0.6667, 0.433], ["Si", 0.3333, 0.0, 0.433], ["Si", 0.1667, 0.1667, 0.433], ["Si", 0.3333, 0.5, 0.433], ["Si", 0.5, 0.8333, 0.433], ["Si", 0.5, 0.3333, 0.433], ["Si", 0.6667, 0.6667, 0.433], ["Si", 0.8333, 0.0, 0.433], ["Si", 0.6667, 0.1667, 0.433], ["Si", 0.8333, 0.5, 0.433], ["Si", 0.0, 0.8333, 0.433], ["Si", 0.0, 0.3333, 0.433], ["C", 1.0, 0.5, 0.4194], ["C", 0.1667, 0.8333, 0.4194], ["C", 0.0, 0.0, 0.4194], ["C", 0.1667, 0.3333, 0.4194], ["C", 0.3333, 0.6667, 0.4194], ["C", 0.3333, 0.1667, 0.4194], ["C", 0.5, 0.5, 0.4194], ["C", 0.6667, 0.8333, 0.4194], ["C", 0.5, 1.0, 0.4194], ["C", 0.6667, 0.3333, 0.4194], ["C", 0.8333, 0.6667, 0.4194], ["C", 0.8333, 0.1667, 0.4194], ["Si", 1.0, 0.5, 0.3781], ["Si", 0.1667, 0.8333, 0.3781], ["Si", 0.0, 0.0, 0.3781], ["Si", 0.1667, 0.3333, 0.3781], ["Si", 0.3333, 0.6667, 0.3781], ["Si", 0.3333, 0.1667, 0.3781], ["Si", 0.5, 0.5, 0.3781], ["Si", 0.6667, 0.8333, 0.3781], ["Si", 0.5, 1.0, 0.3781], ["Si", 0.6667, 0.3333, 0.3781], ["Si", 0.8333, 0.6667, 0.3781], ["Si", 0.8333, 0.1667, 0.3781], ["C", 0.1667, 0.6667, 0.3644], ["C", 0.3333, 0.0, 0.3644], ["C", 0.1667, 0.1667, 0.3644], ["C", 0.3333, 0.5, 0.3644], ["C", 0.5, 0.8333, 0.3644], ["C", 0.5, 0.3333, 0.3644], ["C", 0.6667, 0.6667, 0.3644], ["C", 0.8333, 0.0, 0.3644], ["C", 0.6667, 0.1667, 0.3644], ["C", 0.8333, 0.5, 0.3644], ["C", 0.0, 0.8333, 0.3644], ["C", 0.0, 0.3333, 0.3644], ["H", 0.1667, 0.6667, 0.341], ["H", 0.3333, 0.0, 0.341], ["H", 0.1667, 0.1667, 0.341], ["H", 0.3333, 0.5, 0.341], ["H", 0.5, 0.8333, 0.341], ["H", 0.5, 0.3333, 0.341], ["H", 0.6667, 0.6667, 0.341], ["H", 0.8333, 0.0, 0.341], ["H", 0.6667, 0.1667, 0.341], ["H", 0.8333, 0.5, 0.341], ["H", 0.0, 0.8333, 0.341], ["H", 0.0, 0.3333, 0.341], ["Si", 0.9977, 0.496, 0.9987], ["Si", 0.1734, 0.8381, 0.9982], ["Si", 0.9983, 0.0, 0.0008], ["Si", 0.1604, 0.3303, 0.0001], ["Si", 0.3349, 0.6659, 0.9991], ["Si", 0.3303, 0.1684, 0.0007], ["Si", 0.4993, 0.4994, 0.9999], ["Si", 0.6631, 0.8273, 0.001], ["Si", 0.4994, 0.0002, 0.9999], ["Si", 0.6638, 0.3346, 0.9994], ["Si", 0.8274, 0.6607, 0.0], ["Si", 0.8301, 0.1649, 0.0016], ["C", 0.1665, 0.6664, 0.0114], ["C", 0.334, 0.0027, 0.0136], ["C", 0.164, 0.1667, 0.0146], ["C", 0.3304, 0.4971, 0.0128], ["C", 0.4984, 0.8327, 0.014], ["C", 0.4975, 0.3332, 0.0137], ["C", 0.6644, 0.6634, 0.0149], ["C", 0.8301, 0.9967, 0.0138], ["C", 0.6643, 0.1674, 0.0135], ["C", 0.8334, 0.4981, 0.0134], ["C", 0.9998, 0.831, 0.0119], ["C", 0.998, 0.3325, 0.0144], ["Si", 0.1665, 0.6667, 0.0539], ["Si", 0.3335, 0.0004, 0.0547], ["Si", 0.1662, 0.167, 0.0552], ["Si", 0.3327, 0.4991, 0.0545], ["Si", 0.4994, 0.8332, 0.0548], ["Si", 0.4996, 0.3334, 0.0548], ["Si", 0.6661, 0.6658, 0.0553], ["Si", 0.8325, 0.999, 0.055], ["Si", 0.6659, 0.167, 0.0547], ["Si", 0.8336, 0.4994, 0.0545], ["Si", 0.0001, 0.8325, 0.0541], ["Si", 0.9999, 0.3335, 0.0551], ["C", 0.1667, 0.5, 0.0685], ["C", 0.3333, 0.8333, 0.0685], ["C", 0.1667, 1.0, 0.0685], ["C", 0.3333, 0.3333, 0.0685], ["C", 0.5, 0.6667, 0.0685], ["C", 0.5, 0.1667, 0.0685], ["C", 0.6667, 0.5, 0.0685], ["C", 0.8333, 0.8333, 0.0685], ["C", 0.6667, 1.0, 0.0685], ["C", 0.8333, 0.3333, 0.0685], ["C", 0.0, 0.6667, 0.0685], ["C", 0.0, 0.1667, 0.0685], ["Si", 0.1667, 0.5, 0.1099], ["Si", 0.3333, 0.8333, 0.1099], ["Si", 0.1667, 1.0, 0.1099], ["Si", 0.3333, 0.3333, 0.1099], ["Si", 0.5, 0.6667, 0.1099], ["Si", 0.5, 0.1667, 0.1099], ["Si", 0.6667, 0.5, 0.1099], ["Si", 0.8333, 0.8333, 0.1099], ["Si", 0.6667, 1.0, 0.1099], ["Si", 0.8333, 0.3333, 0.1099], ["Si", 0.0, 0.6667, 0.1099], ["Si", 0.0, 0.1667, 0.1099], ["C", 0.1667, 0.6667, 0.1236], ["C", 0.3333, 0.0, 0.1236], ["C", 0.1667, 0.1667, 0.1236], ["C", 0.3333, 0.5, 0.1236], ["C", 0.5, 0.8333, 0.1236], ["C", 0.5, 0.3333, 0.1236], ["C", 0.6667, 0.6667, 0.1236], ["C", 0.8333, 0.0, 0.1236], ["C", 0.6667, 0.1667, 0.1236], ["C", 0.8333, 0.5, 0.1236], ["C", 0.0, 0.8333, 0.1236], ["C", 0.0, 0.3333, 0.1236], ["Si", 0.1667, 0.6667, 0.1648], ["Si", 0.3333, 0.0, 0.1648], ["Si", 0.1667, 0.1667, 0.1648], ["Si", 0.3333, 0.5, 0.1648], ["Si", 0.5, 0.8333, 0.1648], ["Si", 0.5, 0.3333, 0.1648], ["Si", 0.6667, 0.6667, 0.1648], ["Si", 0.8333, 0.0, 0.1648], ["Si", 0.6667, 0.1667, 0.1648], ["Si", 0.8333, 0.5, 0.1648], ["Si", 0.0, 0.8333, 0.1648], ["Si", 0.0, 0.3333, 0.1648], ["C", 1.0, 0.5, 0.1784], ["C", 0.1667, 0.8333, 0.1784], ["C", 0.0, 0.0, 0.1784], ["C", 0.1667, 0.3333, 0.1784], ["C", 0.3333, 0.6667, 0.1784], ["C", 0.3333, 0.1667, 0.1784], ["C", 0.5, 0.5, 0.1784], ["C", 0.6667, 0.8333, 0.1784], ["C", 0.5, 1.0, 0.1784], ["C", 0.6667, 0.3333, 0.1784], ["C", 0.8333, 0.6667, 0.1784], ["C", 0.8333, 0.1667, 0.1784], ["Si", 1.0, 0.5, 0.2197], ["Si", 0.1667, 0.8333, 0.2197], ["Si", 0.0, 0.0, 0.2197], ["Si", 0.1667, 0.3333, 0.2197], ["Si", 0.3333, 0.6667, 0.2197], ["Si", 0.3333, 0.1667, 0.2197], ["Si", 0.5, 0.5, 0.2197], ["Si", 0.6667, 0.8333, 0.2197], ["Si", 0.5, 1.0, 0.2197], ["Si", 0.6667, 0.3333, 0.2197], ["Si", 0.8333, 0.6667, 0.2197], ["Si", 0.8333, 0.1667, 0.2197], ["C", 0.1667, 0.6667, 0.2335], ["C", 0.3333, 0.0, 0.2335], ["C", 0.1667, 0.1667, 0.2335], ["C", 0.3333, 0.5, 0.2335], ["C", 0.5, 0.8333, 0.2335], ["C", 0.5, 0.3333, 0.2335], ["C", 0.6667, 0.6667, 0.2335], ["C", 0.8333, 0.0, 0.2335], ["C", 0.6667, 0.1667, 0.2335], ["C", 0.8333, 0.5, 0.2335], ["C", 0.0, 0.8333, 0.2335], ["C", 0.0, 0.3333, 0.2335], ["H", 0.1667, 0.6667, 0.2568], ["H", 0.3333, 0.0, 0.2568], ["H", 0.1667, 0.1667, 0.2568], ["H", 0.3333, 0.5, 0.2568], ["H", 0.5, 0.8333, 0.2568], ["H", 0.5, 0.3333, 0.2568], ["H", 0.6667, 0.6667, 0.2568], ["H", 0.8333, 0.0, 0.2568], ["H", 0.6667, 0.1667, 0.2568], ["H", 0.8333, 0.5, 0.2568], ["H", 0.0, 0.8333, 0.2568], ["H", 0.0, 0.3333, 0.2568], ["Be", 0.9644, 0.3071, 0.9524], ["O", 0.366, 0.7732, 0.8141], ["O", 0.9236, 0.3148, 0.919], ["O", 0.8563, 0.7683, 0.8978], ["O", 0.2912, 0.6347, 0.6325], ["Be", 0.1461, 0.1626, 0.955], ["O", 0.2624, 0.7743, 0.6813], ["O", 0.3811, 0.5413, 0.7253], ["O", 0.5715, 0.5365, 0.804], ["O", 0.6147, 0.9902, 0.679], ["Be", 0.5779, 0.524, 0.7708], ["Be", 0.9348, 0.6698, 0.825], ["Be", 0.9178, 0.6225, 0.7182], ["O", 0.8239, 0.1407, 0.7597], ["O", 0.0529, 0.5734, 0.7182], ["O", 0.1731, 0.3415, 0.6327], ["O", 0.7178, 0.7165, 0.6755], ["O", 0.3069, 0.1777, 0.9652], ["Be", 0.8738, 0.8649, 0.8006], ["O", 0.6716, 0.8518, 0.7176], ["Be", 0.5177, 0.7391, 0.8886], ["O", 0.3581, 0.3736, 0.6826], ["O", 0.6743, 0.8644, 0.8765], ["O", 0.2594, 0.8356, 0.7369], ["Ca", 0.8073, 0.1122, 0.7068], ["O", 0.4829, 0.7476, 0.7645], ["O", 0.3592, 0.0413, 0.7767], ["Be", 0.3914, 0.3709, 0.6499], ["O", 0.1865, 0.4958, 0.6787], ["O", 0.8081, 0.645, 0.9646], ["Be", 0.3489, 0.6125, 0.7513], ["Be", 0.0597, 0.0121, 0.7589], ["O", 0.6413, 0.2384, 0.7632], ["Ca", 0.1199, 0.1536, 0.6655], ["Be", 0.0655, 0.1341, 0.9003], ["O", 0.6546, 0.3532, 0.9644], ["Be", 0.4583, 0.8381, 0.787], ["O", 0.9592, 0.8664, 0.7738], ["Ca", 0.6736, 0.2816, 0.9197], ["Ca", 0.988, 0.8217, 0.9403], ["O", 0.0397, 0.2717, 0.8203], ["Be", 0.3262, 0.6873, 0.9301], ["O", 0.4127, 0.6844, 0.8624], ["O", 0.6654, 0.4872, 0.9158], ["O", 0.9958, 0.4674, 0.9632], ["Be", 0.9909, 0.2309, 0.8517], ["Be", 0.3565, 0.9386, 0.944], ["Ca", 0.2774, 0.4231, 0.9157], ["Be", 0.7702, 0.3903, 0.6918], ["O", 0.2041, 0.534, 0.7658], ["O", 0.9015, 0.0398, 0.9061], ["O", 0.8759, 0.6979, 0.6346], ["Be", 0.814, 0.6079, 0.9057], ["O", 0.8294, 0.743, 0.8238], ["Be", 0.1536, 0.4736, 0.6445], ["O", 0.5839, 0.9991, 0.7895], ["O", 0.8215, 0.5513, 0.6886], ["Be", 0.8504, 0.7313, 0.7512], ["O", 0.8142, 0.157, 0.634], ["Ca", 0.2739, 0.3024, 0.7389], ["Be", 0.7386, 0.0304, 0.7849], ["O", 0.1587, 0.8403, 0.632], ["Be", 0.2658, 0.9668, 0.7488], ["O", 0.8308, 0.5284, 0.8075], ["Be", 0.4339, 0.9775, 0.8967], ["Be", 0.0245, 0.8637, 0.6442], ["O", 0.6778, 0.6746, 0.7548], ["Be", 0.8094, 0.8432, 0.7012], ["Ca", 0.5077, 0.1418, 0.6667], ["Ca", 0.1572, 0.7117, 0.8857], ["O", 0.0129, 0.0154, 0.9652], ["Ca", 0.2658, 0.9215, 0.8202], ["O", 0.1022, 0.9091, 0.6767], ["Be", 0.5889, 0.3068, 0.7403], ["O", 0.4982, 0.9993, 0.9643], ["Be", 0.1881, 0.8388, 0.6649], ["Be", 0.7947, 0.2672, 0.7653], ["Ca", 0.1268, 0.5232, 0.8103], ["O", 0.3628, 0.913, 0.8628], ["O", 0.9523, 0.5952, 0.9118], ["Be", 0.3361, 0.5108, 0.6924], ["Be", 0.8639, 0.5074, 0.776], ["O", 0.5074, 0.52, 0.635], ["Be", 0.9884, 0.2209, 0.7522], ["O", 0.8344, 0.1698, 0.9661], ["O", 0.4633, 0.6898, 0.6769], ["Be", 0.0151, 0.5016, 0.9265], ["O", 0.1894, 0.1626, 0.9203], ["Be", 0.8067, 0.647, 0.6652], ["O", 0.6489, 0.8411, 0.6334], ["Be", 0.0444, 0.9345, 0.7076], ["Be", 0.5875, 0.6967, 0.6544], ["Be", 0.8489, 0.3217, 0.6469], ["Ca", 0.5926, 0.5258, 0.7089], ["O", 0.1798, 0.5601, 0.9165], ["O", 0.6197, 0.2999, 0.7068], ["O", 0.911, 0.783, 0.7186], ["Be", 0.0657, 0.4771, 0.7469], ["O", 0.4751, 0.6677, 0.9183], ["Be", 0.6611, 0.5018, 0.9502], ["Be", 0.3154, 0.142, 0.9325], ["O", 0.5141, 0.5163, 0.9635], ["Be", 0.5134, 0.6639, 0.9522], ["O", 0.0696, 0.1583, 0.7699], ["O", 0.9994, 0.4622, 0.6333], ["O", 0.1669, 0.0313, 0.734], ["O", 0.512, 0.0006, 0.6316], ["Be", 0.9864, 0.1451, 0.8002], ["O", 0.8375, 0.1671, 0.8641], ["O", 0.6077, 0.0566, 0.8968], ["O", 0.0815, 0.7047, 0.8346], ["O", 0.5102, 0.388, 0.7503], ["O", 0.1985, 0.8603, 0.9624], ["O", 0.089, 0.2605, 0.8798], ["Be", 0.645, 0.9894, 0.6456], ["O", 0.3497, 0.21, 0.6362], ["O", 0.3527, 0.8358, 0.9183], ["O", 0.9319, 0.4119, 0.7705], ["Be", 0.816, 0.8818, 0.8924], ["Ca", 0.6812, 0.9863, 0.9379], ["O", 0.6956, 0.3258, 0.6361], ["O", 0.006, 0.989, 0.6316], ["Be", 0.3869, 0.7978, 0.8479], ["Be", 0.5216, 0.0946, 0.7769], ["O", 0.3582, 0.6614, 0.9638], ["O", 0.9449, 0.0111, 0.6984], ["O", 0.8462, 0.5788, 0.7496], ["Be", 0.7236, 0.5825, 0.8118], ["Be", 0.314, 0.6779, 0.6659], ["O", 0.6494, 0.807, 0.9655], ["Be", 0.6071, 0.7617, 0.7454], ["Ca", 0.5904, 0.7294, 0.8302], ["O", 0.0415, 0.3262, 0.7265], ["Be", 0.5655, 0.8409, 0.6928], ["Be", 0.9248, 0.2142, 0.8948], ["O", 0.1348, 0.3064, 0.9632], ["O", 0.8743, 0.334, 0.6824], ["Be", 0.1977, 0.7301, 0.7132], ["Be", 0.0397, 0.4364, 0.6984], ["O", 0.8348, 0.988, 0.8035], ["Be", 0.7028, 0.0319, 0.8759], ["O", 0.394, 0.0779, 0.9185]]}, "definitions": "The barrier for holes is the channel's valence edge less the insulator's, and that for electrons is the insulator's conduction edge less the channel's. By our own rule, the glass's valence edge passes over one filled level for every 20 anions, which in oxides usually puts it 0.2 to 0.7 eV under the highest, and with nitrogen can put it further. Its conduction edge passes over up to as many empty levels that are spread over fewer than ten atoms.", "run_times": ["r²SCAN and HSE06 on the channel's crystal (8 atoms): 8 s on 16 vCPUs (Intel Xeon).", "melt, quench and vibrations of the glass with PET-MAD, 6 runs (140 atoms): 3,259 to 3,613 s each on 4 vCPUs (AMD EPYC).", "r²SCAN relaxation of the glass in the DFT code, 6 runs (140 atoms): 120 to 426 s each on 16 vCPUs (AMD EPYC, Intel Xeon).", "levels of the glass in the DFT code, once with HSE06 and twice with dielectric-dependent PBE0, 6 runs (140 atoms): 151 to 317 s each on 16 vCPUs (AMD EPYC, Intel Xeon).", "melt and quench of the insulator on the channel with PET-MAD, 10 runs (310 atoms): 1,096 to 2,112 s each on 16 vCPUs (AMD EPYC, Intel Xeon).", "r²SCAN relaxation of the stack in the DFT code, 10 runs (406 atoms): 136 to 424 s each on 16 vCPUs (AMD EPYC, Intel Xeon)."]}